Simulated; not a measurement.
{"formula": "Ti2In5", "space_group": "P4/mbm", "property": "a calculation that gave no result", "of": {"calculation": "the phonons' Boltzmann equation", "settings": {"functional": "r2SCAN", "temperature": 300, "grain": 100}}, "method": {"name": "the phonons' Boltzmann equation, for the crystal as relaxed in r²SCAN", "program": "dft"}, "notes": ["Those differ slightly, which adds to the error of any difference between the runs, and can by itself fail a check.", "The remaining notes are on the crystal's structure and ground state.", "r²SCAN can give a metal moments that are too large, or that the real one lacks, and can choose the wrong order."], "structure": {"cell": {"a": 10.025, "c": 3.004}, "sites": [["Ti", "4g", 0.1796, 0.6796, 0], ["In", "2c", 0, 0.5, 0.5], ["In", "8j", 0.0641, 0.207, 0.5]], "relaxed_in": "r²SCAN", "starting_structure": "a measured one from the Crystallography Open Database"}, "ground_state": {"method": "r²SCAN", "program": "dft", "energy_above_hull_meV_per_atom": 0, "magnetic_order": "antiferromagnetic"}, "notes_on_the_results": {"notes": ["The conductivity isn't settled, since in 21 of the 36 pairs of displaced supercells the electrons settled with other magnetic moments than the crystal's at rest. The supercells have other k-points and another smearing than the ground state, which can change a metal's moments too."]}, "run_times": {"this_calculation": ["Drawing of randomly displaced supercells: 1 s on 4 vCPUs (Intel Xeon).", "r²SCAN single point, 68 runs (spin-polarised): from 69 s (42 atoms, 3×3×3 k-mesh) to 52 min (70 atoms, 32 k-points) on 16 vCPUs (AMD EPYC), summing to 5.2 h.", "r²SCAN single point, 6 runs (spin-polarised): from 5.7 min (42 atoms, 3×3×3 k-mesh) to 19 min (70 atoms, 18 k-points) on 16 vCPUs (AMD EPYC), summing to 94 min.", "r²SCAN single point, 2 runs (spin-polarised): 63 min (56 atoms, 24 k-points) and 90 min (70 atoms, 18 k-points) on 32 vCPUs (Intel Xeon).", "r²SCAN single point, with its SCF unconverged, 2 runs (spin-polarised): 50 min (70 atoms, 18 k-points) and 52 min (56 atoms, 24 k-points) on 16 vCPUs.", "Together these used 217 vCPU-hours."]}}